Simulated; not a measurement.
{"series": "on hydroxylated α-Al₂O₃(0001), with 15.3 bridging OH per nm²: Ta(NMe₂)₅ loses one NMe₂ after another, the first as it arrives from the gas", "what_changes": "the number of ligands already lost", "about": "These values are gathered from the members' own records, and the series may have further members that aren't given here. A pair of members is compared in the methods that have both. The methods disagree on it if two put it in opposite orders, each by more than any stated margin, and it's otherwise too close to tell if one is within that margin. Signs are counted likewise. A percentage is null where the mean size is within the margin. Agreement between methods doesn't show that they're right.", "quantities": [{"quantity": "the barrier from the lowest earlier minimum on the surface to the saddle, in eV", "methods_and_checks": ["Plane-wave PAW DFT on slabs in VASP 6.6.1, with no zero-point terms. A learned potential proposed the structures, r²SCAN+rVV10 converged them, and any other method is a single point on those. This sort of step missed our check against measurements. Against 4 measured apparent activation energies, of silanes with silica's OH and of water with Al–CH₃, with zero-point terms added, r²SCAN+rVV10 was off by 0.27 eV on average (31% of their mean size), and too low in 2. On the same structures the error was 0.26 eV (30%) in HSE06-D3(BJ), 0.28 eV (33%) in rev-vdW-DF2, 0.48 eV (56%) in RPBE. Of 5 differences over 0.3 eV between those cases, r²SCAN+rVV10 had the right sign in 3, and was off by 0.45 eV (55%) on average. One reference was measured in supercritical CO₂, and one is our slope through two measured rates. No barrier of a metal precursor, or on a nitride, was checked. As a rough test of energies, one molecule's ligand exchanges in r²SCAN+rVV10 released this share of a whole cycle's measured heat, which includes the film's condensation: 72% for Al₂O₃. These checks, and any counts of repeated searches, are from calculations in our DFT code, another code. On our DFT code's structures for 81 cases, VASP's barriers and energies differed from that code's by a mean 0.016 eV in r²SCAN+rVV10 (1.4% of their mean size), by 0.009 eV or less in HSE06-D3(BJ) and RPBE (under 1%), and by 0.031 eV in rev-vdW-DF2 (3%). In the 38 quickest of 64 cases that were repeated whole, r²SCAN+rVV10's values differed by a median 0.013 eV (1%). But three of those searches ended with another path or site, and had values up to fourfold, or 1.5 eV, apart. RPBE has no dispersion term, so can put a state that dispersion binds, as it does a large adsorbed molecule, far too high. The methods' agreement is therefore also counted without it."], "members": [{"member": "1", "note": "Its own record lists a doubt.", "r²SCAN+rVV10": 0.56, "HSE06-D3(BJ)": 0.65, "rev-vdW-DF2": 0.58, "RPBE": 0.97}, {"member": "2", "note": "Its own record lists a doubt. Its largest rise ends at a product far above its lowest.", "r²SCAN+rVV10": 0.4, "HSE06-D3(BJ)": 0.43, "rev-vdW-DF2": 0.35, "RPBE": 0.41}], "agreement": {"margin": 0.03, "all methods but RPBE": {"on_each_member's_sign": {"agree": 2, "disagree": 0}, "on_each_pair's_order": {"agree": 1, "disagree": 0}}, "all methods": {"on_each_member's_sign": {"agree": 2, "disagree": 0}, "on_each_pair's_order": {"agree": 1, "disagree": 0}}, "HSE06-D3(BJ) against r²SCAN+rVV10": {"on_each_member's_sign": {"agree": 2, "disagree": 0}, "on_each_pair's_order": {"agree": 1, "disagree": 0}, "mean_difference": 0.06, "mean_absolute_difference_as_percent_of_the_mean_size": 12.5, "mean_absolute_difference_in_changes_between_members_as_percent_of_their_mean_size": 37.5}, "rev-vdW-DF2 against r²SCAN+rVV10": {"on_each_member's_sign": {"agree": 2, "disagree": 0}, "on_each_pair's_order": {"agree": 1, "disagree": 0}, "mean_difference": -0.015, "mean_absolute_difference_as_percent_of_the_mean_size": 7.3, "mean_absolute_difference_in_changes_between_members_as_percent_of_their_mean_size": 43.7}, "RPBE against r²SCAN+rVV10": {"on_each_member's_sign": {"agree": 2, "disagree": 0}, "on_each_pair's_order": {"agree": 1, "disagree": 0}, "mean_difference": 0.21, "mean_absolute_difference_as_percent_of_the_mean_size": 43.7, "mean_absolute_difference_in_changes_between_members_as_percent_of_their_mean_size": 250.0}}}, {"quantity": "the largest rise on the whole way from the reactants to the products, any desorption included, in eV", "methods_and_checks": ["Plane-wave PAW DFT on slabs in VASP 6.6.1, with no zero-point terms. A learned potential proposed the structures, r²SCAN+rVV10 converged them, and any other method is a single point on those. This sort of step missed our check against measurements. Against 4 measured apparent activation energies, of silanes with silica's OH and of water with Al–CH₃, with zero-point terms added, r²SCAN+rVV10 was off by 0.27 eV on average (31% of their mean size), and too low in 2. On the same structures the error was 0.26 eV (30%) in HSE06-D3(BJ), 0.28 eV (33%) in rev-vdW-DF2, 0.48 eV (56%) in RPBE. Of 5 differences over 0.3 eV between those cases, r²SCAN+rVV10 had the right sign in 3, and was off by 0.45 eV (55%) on average. One reference was measured in supercritical CO₂, and one is our slope through two measured rates. No barrier of a metal precursor, or on a nitride, was checked. As a rough test of energies, one molecule's ligand exchanges in r²SCAN+rVV10 released this share of a whole cycle's measured heat, which includes the film's condensation: 72% for Al₂O₃. These checks, and any counts of repeated searches, are from calculations in our DFT code, another code. On our DFT code's structures for 81 cases, VASP's barriers and energies differed from that code's by a mean 0.016 eV in r²SCAN+rVV10 (1.4% of their mean size), by 0.009 eV or less in HSE06-D3(BJ) and RPBE (under 1%), and by 0.031 eV in rev-vdW-DF2 (3%). In the 38 quickest of 64 cases that were repeated whole, r²SCAN+rVV10's values differed by a median 0.013 eV (1%). But three of those searches ended with another path or site, and had values up to fourfold, or 1.5 eV, apart. RPBE has no dispersion term, so can put a state that dispersion binds, as it does a large adsorbed molecule, far too high. The methods' agreement is therefore also counted without it."], "members": [{"member": "1", "note": "Its own record lists a doubt.", "r²SCAN+rVV10": 0.56, "HSE06-D3(BJ)": 0.65, "rev-vdW-DF2": 0.58, "RPBE": 0.97}, {"member": "2", "note": "Its own record lists a doubt. Its largest rise ends at a product far above its lowest.", "r²SCAN+rVV10": 2.08, "HSE06-D3(BJ)": 1.94, "rev-vdW-DF2": 1.88, "RPBE": 0.56}], "agreement": {"margin": 0.03, "all methods but RPBE": {"on_each_member's_sign": {"agree": 2, "disagree": 0}, "on_each_pair's_order": {"agree": 1, "disagree": 0}}, "all methods": {"on_each_member's_sign": {"agree": 2, "disagree": 0}, "on_each_pair's_order": {"agree": 0, "disagree": 1}}, "HSE06-D3(BJ) against r²SCAN+rVV10": {"on_each_member's_sign": {"agree": 2, "disagree": 0}, "on_each_pair's_order": {"agree": 1, "disagree": 0}, "mean_difference": -0.025, "mean_absolute_difference_as_percent_of_the_mean_size": 8.7, "mean_absolute_difference_in_changes_between_members_as_percent_of_their_mean_size": 15.1}, "rev-vdW-DF2 against r²SCAN+rVV10": {"on_each_member's_sign": {"agree": 2, "disagree": 0}, "on_each_pair's_order": {"agree": 1, "disagree": 0}, "mean_difference": -0.09, "mean_absolute_difference_as_percent_of_the_mean_size": 8.3, "mean_absolute_difference_in_changes_between_members_as_percent_of_their_mean_size": 14.5}, "RPBE against r²SCAN+rVV10": {"on_each_member's_sign": {"agree": 2, "disagree": 0}, "on_each_pair's_order": {"agree": 0, "disagree": 1}, "mean_difference": -0.555, "mean_absolute_difference_as_percent_of_the_mean_size": 73.1, "mean_absolute_difference_in_changes_between_members_as_percent_of_their_mean_size": 127.0}}}, {"quantity": "the reaction energy, in eV", "methods_and_checks": ["Plane-wave PAW DFT on slabs in VASP 6.6.1, with no zero-point terms. A learned potential proposed the structures, r²SCAN+rVV10 converged them, and any other method is a single point on those. This sort of step missed our check against measurements. Against 4 measured apparent activation energies, of silanes with silica's OH and of water with Al–CH₃, with zero-point terms added, r²SCAN+rVV10 was off by 0.27 eV on average (31% of their mean size), and too low in 2. On the same structures the error was 0.26 eV (30%) in HSE06-D3(BJ), 0.28 eV (33%) in rev-vdW-DF2, 0.48 eV (56%) in RPBE. Of 5 differences over 0.3 eV between those cases, r²SCAN+rVV10 had the right sign in 3, and was off by 0.45 eV (55%) on average. One reference was measured in supercritical CO₂, and one is our slope through two measured rates. No barrier of a metal precursor, or on a nitride, was checked. As a rough test of energies, one molecule's ligand exchanges in r²SCAN+rVV10 released this share of a whole cycle's measured heat, which includes the film's condensation: 72% for Al₂O₃. These checks, and any counts of repeated searches, are from calculations in our DFT code, another code. On our DFT code's structures for 81 cases, VASP's barriers and energies differed from that code's by a mean 0.016 eV in r²SCAN+rVV10 (1.4% of their mean size), by 0.009 eV or less in HSE06-D3(BJ) and RPBE (under 1%), and by 0.031 eV in rev-vdW-DF2 (3%). In the 38 quickest of 64 cases that were repeated whole, r²SCAN+rVV10's values differed by a median 0.013 eV (1%). But three of those searches ended with another path or site, and had values up to fourfold, or 1.5 eV, apart. RPBE has no dispersion term, so can put a state that dispersion binds, as it does a large adsorbed molecule, far too high. The methods' agreement is therefore also counted without it."], "members": [{"member": "1", "note": "Its own record lists a doubt.", "r²SCAN+rVV10": -0.66, "HSE06-D3(BJ)": -0.71, "rev-vdW-DF2": -0.69, "RPBE": -1.37}, {"member": "2", "note": "Its own record lists a doubt. Its largest rise ends at a product far above its lowest.", "r²SCAN+rVV10": -0.11, "HSE06-D3(BJ)": -0.22, "rev-vdW-DF2": -0.18, "RPBE": -1.27}], "agreement": {"margin": 0.03, "all methods but RPBE": {"on_each_member's_sign": {"agree": 2, "disagree": 0}, "on_each_pair's_order": {"agree": 1, "disagree": 0}}, "all methods": {"on_each_member's_sign": {"agree": 2, "disagree": 0}, "on_each_pair's_order": {"agree": 1, "disagree": 0}}, "HSE06-D3(BJ) against r²SCAN+rVV10": {"on_each_member's_sign": {"agree": 2, "disagree": 0}, "on_each_pair's_order": {"agree": 1, "disagree": 0}, "mean_difference": -0.08, "mean_absolute_difference_as_percent_of_the_mean_size": 20.8, "mean_absolute_difference_in_changes_between_members_as_percent_of_their_mean_size": 10.9}, "rev-vdW-DF2 against r²SCAN+rVV10": {"on_each_member's_sign": {"agree": 2, "disagree": 0}, "on_each_pair's_order": {"agree": 1, "disagree": 0}, "mean_difference": -0.05, "mean_absolute_difference_as_percent_of_the_mean_size": 13.0, "mean_absolute_difference_in_changes_between_members_as_percent_of_their_mean_size": 7.3}, "RPBE against r²SCAN+rVV10": {"on_each_member's_sign": {"agree": 2, "disagree": 0}, "on_each_pair's_order": {"agree": 1, "disagree": 0}, "mean_difference": -0.935, "mean_absolute_difference_as_percent_of_the_mean_size": 242.9, "mean_absolute_difference_in_changes_between_members_as_percent_of_their_mean_size": 81.8}}}]}